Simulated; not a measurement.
{"material": "amorphous As₂₇Si₆Te₄₉S₁₈", "family": "infrared chalcogenide glasses", "design": {"base": "Te", "second": "As", "second_percent": 27, "third": "Si", "third_percent": 6, "fourth": "S", "fourth_percent": 18}, "nominal_atomic_percent": {"As": 27.0, "S": 18.0, "Si": 6.0, "Te": 49.0}, "method": "A learned potential (a NEP) cooled 6 melts of about 100 atoms (starting temperature 1200 K) at 0.7 K/ps, under 0.3 GPa, and another, PET-MAD, annealed them. r²SCAN+rVV10 then relaxed each glass's atoms and volume at 0 K. The melts were cooled under a load, which was chosen to bring six trial glasses near their measured densities. So fast a quench leaves more disorder than a real glass has, and the composition may really crystallise or unmix. The cells were relaxed in r²SCAN+rVV10 at one k-point, without spin, first by VASP and then more tightly by our DFT code, which moved a cell's atoms by up to 1.58 Å. The density, the neighbours, the spectrum and HSE06's levels are our DFT code's, of the cells as it left them. The moduli, the formation energy and any dielectric constant are VASP's, of the cells as VASP had left them. A cell counts as relaxed if no force is over 0.15 eV/Å. A learned potential proposes how the ions follow a strain or a field, and directions in which it slides are pinned. That can leave one cell's modulus a fifth too high. The moduli are Voigt's averages, an upper bound. Neighbours are counted within 0.4 Å of the sum of their covalent radii but not across four-membered rings, and their means are over the atoms. The mean bond length averages each kind of bond's median. The formation energy is from the elements' crystals and molecules, whose runs had their own cutoff and k-meshes, with no correction. The electrons' responses are plain r²SCAN's. The spectrum is our DFT code's, of independent electrons on a 2×2×2 mesh, with the empty bands raised by HSE06's shift. Tauc's line is fitted where α is 100,000 to 400,000 per cm. The index is at 1550 nm, from that spectrum alone. The index leaves out the defects' absorption, below the Tauc gap or under 0.25 eV in r²SCAN. From that cut up to the foot of the range of Tauc's fit, or to 0.2 eV above the cut if that is higher, ε₂ is capped by a curve of Tauc's form, (1 − cut/E)², which is scaled to meet the spectrum there, so that ε₂ falls to zero with no step. That shape is a choice. The index's standard error holds the cut and the cap still. A nearly gapless cell's index can be a fifth from the others'. The gap between a cell's HSE06 levels is left out where its gap at Γ in r²SCAN+rVV10 is under 0.25 eV, as such a cell may have a lower state with spin. In plain r²SCAN the mean gap of the cells whose HSE06 gaps are given is 0.54 eV at Γ, but 0.33 eV on the spectrum's mesh, so a gap at Γ can overstate a cell's band gap.", "check_against_measurements": {"summary": "Against measurements on chalcogenide films and glasses, this method's mean error, and its root-mean-square error in a change, were: density 3% low and 4% (32 cases, and 1 with no value); Young's modulus 14% low and 20% (32 cases); index 7% high and 11% (18 cases); dielectric constant κ 4% high and 24% (8 cases, and 2 with no value); Tauc gap 22% low and 29% (27 cases). Over amorphous materials of all sorts, they were 1% high and 2% for 50 bond lengths, and 1% high and 13% for 53 coordination numbers. Between like materials the Tauc gap did no better than predicting no change. There were too few cases to judge dielectric constant κ. No formation energy or thermal conductivity was compared. The check didn't have the cap on the spectrum, or our DFT code's relaxation, spectra and levels, so the errors with those are untested.", "properties": {"density": {"bar": "met", "least_change_taken_as_resolved": "10%"}, "Young's modulus": {"bar": "missed, with an error in a change of 20%, against a bar of 13% and 44% for predicting no change", "least_change_taken_as_resolved": "22%"}, "refractive index": {"bar": "missed, with an error in a change of 11%, against a bar of 3.5% and 22% for predicting no change", "least_change_taken_as_resolved": "13%"}, "mean bond length": {"bar": "missed, with an error in a change of 2.7% among films, against a bar of 2% and 22% for predicting no change", "least_change_taken_as_resolved": "4%"}, "mean coordination number": {"bar": "missed, with an error in a change of 13% (15% among films), against a bar of 10% and 69% for predicting no change", "least_change_taken_as_resolved": "17%"}}, "failed": {"Tauc gap, between like materials": "an error in a change of 29%, against a bar of 9% and 24% for predicting no change"}}, "density_g_per_cm3": {"mean": 4.756, "standard_error": 0.031, "cells": 6}, "youngs_modulus_gpa": null, "refractive_index": {"mean": 3.66, "standard_error": 0.067, "cells": 6}, "tauc_gap_ev": {"mean": 0.856, "standard_error": 0.053, "cells": 6}, "mean_coordination": {"mean": 2.46, "standard_error": 0.018, "cells": 6}, "mean_bond_length_angstrom": {"mean": 2.543, "standard_error": 0.006, "cells": 6}, "formation_energy_ev_per_atom": {"mean": -0.031, "standard_error": 0.003, "cells": 6}, "reuss_lower_bound_on_youngs_modulus_gpa": null, "neighbours": {"As": {"As": {"number": 0.84, "median_distance_angstrom": 2.497}, "S": {"number": 0.494, "median_distance_angstrom": 2.291}, "Te": {"number": 1.673, "median_distance_angstrom": 2.651}}, "S": {"As": {"number": 0.741, "median_distance_angstrom": 2.291}, "Si": {"number": 1.204, "median_distance_angstrom": 2.139}, "Te": {"number": 0.037, "median_distance_angstrom": 2.701}}, "Si": {"S": {"number": 3.611, "median_distance_angstrom": 2.139}, "Te": {"number": 0.389, "median_distance_angstrom": 2.514}}, "Te": {"As": {"number": 0.922, "median_distance_angstrom": 2.651}, "Si": {"number": 0.048, "median_distance_angstrom": 2.514}, "Te": {"number": 1.163, "median_distance_angstrom": 2.813}}}, "spectrum": {"note": "Near and below the gap it includes the defect states that so fast a quench leaves. There one cell's transition can dominate, and so coarse a mesh can exaggerate it. Points that those lowest transitions dominate are left out.", "photon_energy_ev": [0.9, 1.4, 1.9, 2.4, 2.9, 3.4, 3.9], "epsilon_2": [2.079, 4.998, 10.018, 12.342, 12.446, 11.909, 10.686]}, "each_cells_hse06_gap_between_levels_at_gamma_ev": [0.895, 0.402, null, 1.191, 0.457, 0.996], "hse06_shift_of_the_spectrum_ev": 0.336, "each_cells_refractive_index": [3.584, 3.568, 3.573, 3.511, 3.779, 3.93], "notes_on_the_results": {"why_null": "Values of youngs_modulus_gpa and reuss_lower_bound_on_youngs_modulus_gpa that aren't known to be sound are left out.", "remarks": ["Cell 1 gave no response to a field. As VASP had left it, its Born charges missed their sum rule by over 0.1 e an atom, as a stalled run's can, and it is left out.", "Cell 2 gave no response to a field. As VASP had left it, its gap in r²SCAN is under 0.25 eV, which is too narrow for a finite field.", "Cell 3 gave no response to a field. As VASP had left it, its gap in r²SCAN is under 0.25 eV, which is too narrow for a finite field.", "Cell 4 gave no response to a field. As VASP had left it, its gap in r²SCAN is under 0.25 eV, which is too narrow for a finite field.", "HSE06's highest filled and lowest empty levels at Γ may be a defect's.", "HSE06's shift is how much further apart it puts the six levels on each side of the gap, on average, than r²SCAN does.", "Tauc's line is fitted to the cells' mean r²SCAN spectrum of independent electrons, raised by HSE06's shift, where α is 100,000 to 400,000 cm⁻¹.", "The cells that have a spectrum have a mean density of 4.756 g/cm³.", "The index depends on the place and the shape of its cut. With a linear ramp from 0.2 eV below the cut to 0.2 eV above it, in place of the cap, it would be 3.748."]}, "run_times": ["melt and quench on a learned NEP in LAMMPS, and an anneal on PET-MAD-S 1.6, 6 runs (98 to 102 atoms): 808 to 1,029 s each on 4 vCPUs (AMD EPYC, Intel Xeon).", "r²SCAN+rVV10 relaxation in our DFT code, 6 runs (98 to 102 atoms): 85 to 390 s each on 8 vCPUs (AMD EPYC).", "r²SCAN optical spectrum and HSE06 levels in our DFT code, 6 runs (98 to 102 atoms): 117 to 169 s each on 16 vCPUs (AMD EPYC, Intel Xeon)."]}